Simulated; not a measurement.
{"formula": "TbH2Br", "space_group": "R-3m", "property": "infrared spectrum", "method": {"name": "r²SCAN+rVV10, from the harmonic vibrations at Γ and the Born charges, with the response to a field in r²SCAN", "program": "our DFT code", "known_error": "In our tests of r²SCAN on 200 measured infrared and Raman lines of 41 crystals, half of the frequencies were within 1.6% and nine in ten within 7%, soft ones worst, but no intensity was compared with a measurement; none of those tests used our PAW files with 4f in the core."}, "notes": ["By symmetry, the optical modes are 4A1g + 4Eg, seen in Raman spectra alone; and 3A2u + 3Eu, seen in infrared spectra alone.", "Only a few kinds of bond are examined in naming a mode's motion, so it may also stretch others.", "The lines are at their harmonic, transverse frequencies. Stability away from Γ wasn't calculated. Intensities are areas, averaged over directions and for a mole of the formula as it's written. A relative one has the largest as 100, and is null where symmetry forbids the line. Brackets give the direction of the field that is absorbed. Only the main shares of the kinetic energy are given.", "The remaining notes are on the crystal's structure and ground state.", "Tb is calculated as trivalent, with its 4f electrons held in the core, so their moment and levels are left out. Its PAW file is pslibrary's, regenerated with an added f projector that was set by agreement with VASP.", "The gap in r²SCAN+rVV10 is typically 20 to 30% too narrow, by our tests."], "structure": {"cell": {"a": 3.755, "c": 30.834}, "sites": [["Tb", "6c", 0, 0, 0.1146], ["H", "6c", 0, 0, 0.1867], ["H", "6c", 0, 0, 0.4544], ["Br", "6c", 0, 0, 0.2816]], "relaxed_in": "r²SCAN+rVV10", "starting_structure": "a calculated one from the Materials Project"}, "values": {"infrared_active_lines": 6, "strongest_line_cm-1": 671, "its_intensity_km_per_mol": 4661, "total_intensity_km_per_mol": 7621, "highest_polar_longitudinal_frequency_cm-1": 1341, "lines": [{"frequency_cm-1": 46, "symmetry": "Eg", "relative_intensity": null, "raman_active": true, "kinetic_energy": "Tb 58%, Br 41%"}, {"frequency_cm-1": 98, "symmetry": "A1g", "relative_intensity": null, "raman_active": true, "kinetic_energy": "Tb 53%, Br 47%"}, {"frequency_cm-1": 119, "symmetry": "Eu (⊥ c)", "relative_intensity": 1, "raman_active": false, "kinetic_energy": "Br 67%, Tb 33%"}, {"frequency_cm-1": 124, "symmetry": "Eg", "relative_intensity": null, "raman_active": true, "kinetic_energy": "Br 59%, Tb 41%"}, {"frequency_cm-1": 184, "symmetry": "A2u (∥ c)", "relative_intensity": 0, "raman_active": false, "kinetic_energy": "Br 67%, Tb 33%"}, {"frequency_cm-1": 207, "symmetry": "A1g", "relative_intensity": null, "raman_active": true, "kinetic_energy": "Br 53%, Tb 47%"}, {"frequency_cm-1": 660, "symmetry": "A2u (∥ c)", "relative_intensity": 1, "raman_active": false, "kinetic_energy": "H 100%"}, {"frequency_cm-1": 671, "symmetry": "Eu (⊥ c)", "relative_intensity": 100, "raman_active": false, "kinetic_energy": "H 99%", "motion": "stretches Tb–H"}, {"frequency_cm-1": 782, "symmetry": "A1g", "relative_intensity": null, "raman_active": true, "kinetic_energy": "H 99%"}, {"frequency_cm-1": 828, "symmetry": "Eg", "relative_intensity": null, "raman_active": true, "kinetic_energy": "H 100%", "motion": "stretches Tb–H"}, {"frequency_cm-1": 1198, "symmetry": "A1g", "relative_intensity": null, "raman_active": true, "kinetic_energy": "H 100%", "motion": "stretches Tb–H"}, {"frequency_cm-1": 1211, "symmetry": "A2u (∥ c)", "relative_intensity": 16, "raman_active": false, "kinetic_energy": "H 99%", "motion": "stretches Tb–H"}, {"frequency_cm-1": 1256, "symmetry": "Eg", "relative_intensity": null, "raman_active": true, "kinetic_energy": "H 100%", "motion": "stretches Tb–H"}, {"frequency_cm-1": 1264, "symmetry": "Eu (⊥ c)", "relative_intensity": 44, "raman_active": false, "kinetic_energy": "H 100%", "motion": "stretches Tb–H"}]}, "ground_state": {"method": "r²SCAN+rVV10", "program": "our DFT code", "energy_above_hull_meV_per_atom": 0, "magnetic_order_without_4f_moments": "none"}, "notes_on_the_results": {"notes": ["The Born charges, as means over directions and each element's atoms, are 3.17 for Tb, −1.06 for H and −1.04 for Br. A line's dipole needn't follow from the mean Born charges, since their principal values run from 2.06 to 3.72 for Tb and from −1.43 to −0.34 for H."]}, "run_times": {"this_property": ["Our DFT code, r²SCAN+rVV10 finite-difference Γ-point phonons with their ground state (8 atoms, 144 k-points): 1.7 min on 16 vCPUs (Intel Xeon).", "Our DFT code, r²SCAN DFPT permittivity and Born charges with their ground state (8 atoms, 144 k-points, 2,496-point k-mesh for the field's response in a reduced basis): 3.2 min on 16 vCPUs (AMD EPYC).", "Together these used 79 vCPU-minutes."]}}